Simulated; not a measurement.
{"formula": "Cd2SiAs4", "space_group": "Pnma", "property": "point defect", "of": {"defect": "Se on As's site", "site": ["As", "4c", 0.1049, 0.25, 0.9625]}, "method": {"name": "DD-RSH-CAM supercell at one k-point, with the atoms held where r²SCAN left them after a search in PBEsol, and corrected for its size", "program": "VASP 6.6.1, with our DFT code for the band gap and the permittivities, and pydefect 0.10.1 for the correction", "known_error": "Seventeen donors' levels were 0.19 eV from measured ones on average, but the six deeper than 0.1 eV were 0.4 off and the worst 1.7."}, "notes": ["Charges from +1 to −1 were calculated, in a supercell of 56 atoms whose images lie 10.4 Å apart. There, at one mean-value k-point, away from Γ, VASP relaxed twelve defect structures with PBEsol, and then, with r²SCAN, the best at each charge that the defect held. A relaxation stops, often at its first step in the second functional, once it is predicted to gain under 4 meV more in the first or 8 meV in the second, and that gain is counted. One that runs out of steps may have up to 50 meV left. The size correction (after Kumagai and Oba) uses a static permittivity of 15.3 to 17.7 by axis. Of three sites it is on the one that is lowest at a charge of +1, by 0.29 and 0.71 eV in PBEsol. Its other charges were started only there, and on another site its levels may differ.", "Only the nearest neighbours are listed, so longer bonds may be left out.", "A shallow level's depth isn't the hybrid's own, since the model takes its mass and permittivity from the study in r²SCAN."], "caution": "Some of these results are doubtful; see the notes after them.", "structure": {"cell": {"a": 7.279, "b": 7.362, "c": 12.652}, "sites": [["Cd", "8d", 0.0986, 0.0158, 0.13], ["Si", "4c", 0.4187, 0.25, 0.9195], ["As", "4c", 0.1049, 0.25, 0.9625], ["As", "4c", 0.1099, 0.25, 0.4264], ["As", "8d", 0.0389, -0.005, 0.673]], "relaxed_in": "r²SCAN", "starting_structure": "a guess, made by putting other elements into another crystal's structure, and relaxing or resizing it with learned potentials"}, "values": {"host_band_gap_eV": 0.77, "stable_charges": [1, 0], "further_charges_may_be_stable": true, "transition_levels": [{"charges": "+1/0", "above_valence_band_eV": 0.76, "below_conduction_band_eV": 0.02, "kind": "shallow donor"}]}, "ground_state": {"method": "r²SCAN", "program": "our DFT code", "energy_above_hull_meV_per_atom": 6, "magnetic_order": "none"}, "notes_on_the_results": {"notes": ["VASP then ran DD-RSH-CAM on two of the defect's structures and on the perfect cell, with the atoms held. Those are the states that were stable in r²SCAN or might become so, and the hybrid hasn't tested any other charge. The valence-band top is the perfect cell's highest level, moved by r²SCAN's step from its k-point to the true top, and the gap of 0.8 eV is DD-RSH-CAM's by our DFT code. DD-RSH-CAM's share of exact exchange falls from 100% at short range to 8% at long range, which is the inverse of the crystal's electronic permittivity, and is half way between at 0.4 Å.", "As the Fermi level rises through the gap, the defect's charge goes from +1 to 0. (+1/0) is shallow: no deeper state of its electron was found, and a hydrogen-like model with a calculated band mass of 0.32 free-electron masses binds it by roughly 0.016 eV. No negative state was found to be stable in the gap.", "Counting from the valence-band top, the study from r²SCAN's energies, in HSE06's gap of 0.8 eV, has (+1/0) shallow, about 0.016 eV from the conduction-band bottom by a hydrogen-like model.", "At a charge of +1, it has 1 Si at 2.35 Å and 4 Cd at 2.87 Å, where As had 1 Si at 2.35 Å and 4 Cd at 2.73 Å.", "In DD-RSH-CAM some of the charge is in a band at a charge of 0, so that state is left out.", "At a charge of −1 the extra electrons spread widely from each of the search's usual starting structures that settled in PBEsol, whose conduction band lies too low. So four distorted starting structures were relaxed again at a k-point where that band lies 0.40 eV higher. None gave a settled structure with those electrons localised in the gap. A DX centre isn't ruled out.", "These further numbers aren't settled. A state at a charge of 0 isn't counted, since some of the charge is in a band. If it is counted, then by DD-RSH-CAM's own states, at +1 and 0, (+1/0) lies 0.05 eV below the conduction-band bottom. The energy of so spread an electron depends on the cell. At its one k-point, the perfect crystal's lowest empty level lies 0.24 eV above the conduction-band bottom, and the electron gains up to 0.14 eV by exchange with itself.", "The remaining notes are on the crystal's structure and ground state.", "At its size, the gap in r²SCAN is typically 20 to 40% too narrow, by our tests, and can be under half the real one."]}, "run_times": {"this_property": ["Our DFT code, r²SCAN DFPT permittivity and Born charges with their ground state (28 atoms, 36 k-points, 144-point k-mesh for the density and further k-points of its own for the field's response): 8.9 min on 16 vCPUs (AMD EPYC).", "Our DFT code, RPA@r²SCAN dielectric matrix at one q-point with its ground state (28 atoms, 2 k-points, 2,828 empty bands, 100 eV screening cutoff): 5.4 min on 16 vCPUs (Intel Xeon).", "Our DFT code, DD-RSH-CAM single point (28 atoms, 24 k-points): 6.6 min on 32 vCPUs (Intel Xeon).", "Our DFT code, DD-RSH-CAM's screened stand-in single point with band energies (28 atoms, 24 k-points, bands at 4 k-points): 7.2 min on 32 vCPUs (Intel Xeon).", "Our DFT code, r²SCAN single point (28 atoms, 18 k-points): 19 s on 4 vCPUs (Intel Xeon).", "Our DFT code, HSE06 single point with band energies (28 atoms, 24 k-points, bands at 4 k-points): 5.4 min on 32 vCPUs (Intel Xeon).", "Our DFT code, r²SCAN single point with band energies (28 atoms, 32 k-points, bands at 4 k-points): 17 s on 16 vCPUs (Intel Xeon).", "Our DFT code, r²SCAN DFPT Γ-point phonons, permittivity and Born charges with their ground state (28 atoms, 36 k-points, 144-point k-mesh for the density and further k-points of its own for the field's response): 10 min on 16 vCPUs (Intel Xeon).", "pydefect, finite-size charge corrections, 12 runs: 2 to 3 s each on 4 vCPUs (AMD EPYC), summing to 31 s.", "Its runs, timed or not, include those on the perfect crystal, and the semilocal search for the defect's structures."]}}